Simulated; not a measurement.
{"subject": "Segregation of P in place of Al to the Σ11 (113)[1-10] symmetric tilt boundary of Al3Sc (L12)", "series": ["Guests in place of Al at the Σ11 (113)[1-10] symmetric tilt boundary of Al3Sc (L12), in which the guest changes", "P in place of Al at the grain boundaries of Al3Sc (L12), in which the boundary changes"], "method": "Plane-wave PAW r²SCAN, at a cutoff of 330 eV, with no spin–orbit coupling, zero-point energy or entropy. The periodic cell has 176 sites and one guest for every 1.11 nm² of the boundary, 10.0 Å from its images. Its size is fixed, and its second boundary, whose atoms are held, is 13.8 Å away. The learned potential PET-MAD proposed forms at the boundary from 55 starts. r²SCAN relaxed 6 of those forms, mostly the likeliest to be lowest. The perfect crystal, in a cell of 108 sites, was searched likewise. Throughout, the perfect crystal included, the guest replaces one Al atom. It may prefer another sort of site, which isn't compared here. A guest beside a vacancy wasn't tried, and a large one may lie lower there. Relaxations ran to 0.015 eV/Å, looser than the program's default, on 4 k-points with a Gaussian smearing of 0.25 eV. Each energy is a single point on 18 k-points, at a smearing of 0.15 eV, with a search for lower electronic states, extrapolated to no smearing. In those the program solves a few k-points and interpolates to the rest, which isn't its default, and the search's trials take a coarser mesh. The other cells' meshes are about as dense. The other methods are such single points on r²SCAN's lowest structures, scaled to their own volume of Al3Sc: PBEsol (300 eV, lengths × 0.9961) and RPBE (300 eV, lengths × 1.0128). Neighbours are an element's atoms up to 1.25 times as far as its nearest. A segregation energy is a form's energy less that of the guest's lowest form in the perfect crystal, so a negative one means that the boundary binds it. Whether the guest would dissolve or precipitate isn't tested.", "known_errors": "In our tests on 6 cases in conducting compounds, twice the area moved the lowest segregation energy by 0.03 eV on average (3% of the mean size, and at most 0.05 eV), and the change in the work of separation by 0.02 eV on average (2% of the mean size, and at most 0.03 eV). Harder searches on other potentials found a form over 0.05 eV lower, in the bulk or at the boundary, in 1 of 20 random cases, and on the faces in 1 of 20. The wider cells were of NiAl, RuAl and TiN, the searches were in those, ZrN and TaN, and neither had a silicide or an antisite.", "lab_check": "Too few measurements could be compared to pass or fail our segregation energies in conducting compounds. Against the only one, a loosely measured free energy in NiAl, r²SCAN bound the guest too strongly, by 438% of the measured size.", "clean_boundary": {"method": "r²SCAN", "crystal": "L12", "sigma": 11, "disorientation_deg": 50.48, "energy_J_m2": 0.538, "excess_volume_A": 0.29, "work_of_separation_J_m2": 2.57, "roomiest_hole_radius_A": 2.23, "roomiest_hole_radius_in_the_bulk_A": 2.04, "repeat_in_coincidence_cells": 1, "found_by": "A search of 1,468 trials on interatomic potentials, ranked by the learned PET-MAD, varied the grains' slide, the boundary's number of atoms and its repeat, at the crystal's composition. r²SCAN relaxed the lowest candidates, and this is the lowest of those that ended soundly, or the simplest that ties with it."}, "in_the_perfect_crystal": [{"form": "in place of Al", "r²SCAN": {"site_without_the_guest": {"neighbours": "4 Sc at a mean 2.89 Å and 8 Al at a mean 2.89 Å", "Voronoi_volume_A3": 17.1}, "guest_to_neighbours_A": {"Sc": [2.77, 2.77, 2.77, 2.77], "Al": [2.94, 2.94, 2.94, 2.94, 2.95, 2.95, 2.95, 2.95]}, "guest_Voronoi_volume_A3": 16.9, "largest_move_of_the_host_A": 0.12, "guest_Bader_charge_e": -1.65}}], "at_the_boundary": [{"form": "in place of Al, 1.4 Å from the plane", "such_places_per_nm2": 3.61, "r²SCAN": {"site_without_the_guest": {"neighbours": "7 Al at a mean 2.88 Å and 4 Sc at a mean 2.89 Å", "Voronoi_volume_A3": 17.8}, "guest_to_neighbours_A": {"Sc": [2.69, 2.69, 2.77, 2.79], "Al": [2.78, 2.79, 2.81, 2.81, 2.84, 3.23, 3.24]}, "guest_Voronoi_volume_A3": 16.8, "largest_move_of_the_host_A": 0.2, "guest_Bader_charge_e": -1.88, "segregation_energy_eV": -0.69}}, {"form": "in place of Al, 2.6 Å from the plane", "such_places_per_nm2": 3.61, "r²SCAN": {"site_without_the_guest": {"neighbours": "8 Al at a mean 2.92 Å and 4 Sc at a mean 2.88 Å", "Voronoi_volume_A3": 17.4}, "guest_to_neighbours_A": {"Sc": [2.7, 2.7, 2.76, 2.76], "Al": [2.77, 2.77, 2.89, 2.9, 3.0, 3.02, 3.27, 3.27]}, "guest_Voronoi_volume_A3": 16.8, "largest_move_of_the_host_A": 0.24, "guest_Bader_charge_e": -1.73, "segregation_energy_eV": -0.47}}, {"form": "in place of Al, 3.9 Å from the plane (the tightest site)", "such_places_per_nm2": 7.22, "r²SCAN": {"site_without_the_guest": {"neighbours": "4 Sc at a mean 2.86 Å and 8 Al at a mean 2.90 Å", "Voronoi_volume_A3": 17.0}, "guest_to_neighbours_A": {"Sc": [2.64, 2.71, 2.74, 2.75], "Al": [2.89, 2.9, 2.94, 2.94, 2.98, 3.04, 3.05, 3.06]}, "guest_Voronoi_volume_A3": 16.8, "largest_move_of_the_host_A": 0.25, "guest_Bader_charge_e": -1.67, "segregation_energy_eV": -0.41}}, {"form": "in place of Al, 2.5 Å from the plane", "such_places_per_nm2": 7.22, "r²SCAN": {"site_without_the_guest": {"neighbours": "4 Sc at a mean 2.90 Å and 8 Al at a mean 2.91 Å", "Voronoi_volume_A3": 17.4}, "guest_to_neighbours_A": {"Sc": [2.69, 2.7, 2.8, 2.83], "Al": [2.86, 2.91, 2.94, 2.96, 2.98, 3.0, 3.03, 3.17]}, "guest_Voronoi_volume_A3": 17.1, "largest_move_of_the_host_A": 0.23, "guest_Bader_charge_e": -1.66, "segregation_energy_eV": -0.35}}, {"form": "in place of Al, 0.5 Å from the plane (the roomiest site)", "such_places_per_nm2": 1.81, "r²SCAN": {"site_without_the_guest": {"neighbours": "4 Sc at a mean 2.98 Å and 8 Al at a mean 2.94 Å", "Voronoi_volume_A3": 18.5}, "guest_off_that_site_A": 0.6, "guest_to_neighbours_A": {"Sc": [2.6, 2.78, 2.79, 2.86], "Al": [2.6, 2.6, 3.02, 3.02]}, "guest_Voronoi_volume_A3": 18.1, "largest_move_of_the_host_A": 0.16, "guest_Bader_charge_e": -1.87, "segregation_energy_eV": -0.28}}, {"form": "in place of Al, on the plane", "such_places_per_nm2": 3.61, "r²SCAN": {"site_without_the_guest": {"neighbours": "8 Al at a mean 2.93 Å and 4 Sc at a mean 3.00 Å", "Voronoi_volume_A3": 18.5}, "guest_off_that_site_A": 0.37, "guest_to_neighbours_A": {"Al": [2.7, 2.7, 2.71, 3.21, 3.22, 3.22, 3.27, 3.27], "Sc": [2.81, 2.81, 2.87, 2.87]}, "guest_Voronoi_volume_A3": 18.3, "largest_move_of_the_host_A": 0.12, "guest_Bader_charge_e": -1.78, "segregation_energy_eV": -0.27}}], "lowest_form": {"segregation_energy_eV": {"r²SCAN": -0.69, "PBEsol": -0.63, "RPBE": -0.61}, "agreement": "The methods agree on the sign. In r²SCAN, PBEsol and RPBE the boundary binds the guest. They span 0.08 eV, or 12% of the largest."}, "cohesion": {"method": "The cell is parted at the weakest cut that was found for the clean boundary (others may be as weak) by 13 Å of vacuum, with a dipole correction, and relaxed. The change in the work of separation is the guest's energy on the faces less that in its lowest form at the boundary (Rice and Wang's measure), so a positive one strengthens it and a negative one embrittles it. This is ideal brittle parting, with no plasticity, and it matters only as far as the guest gathers there. r²SCAN relaxed 3 of the potential's forms on the faces.", "lab_check": "Too few measurements could be compared to pass or fail our changes to cohesion in conducting compounds. r²SCAN had the right sign for 0 of 2 guests that mechanical tests find to strengthen NiAl's boundaries, or for 2 of 2 with the guest left where the cut finds it. No other compound was checked.", "with_the_guest_in_its_lowest_form_on_or_just_under_either_face": {"form": "in place of Al, 0.3 Å beneath the outermost plane of a face that ends in Al and Sc", "r²SCAN": {"site_without_the_guest": {"neighbours": "4 Al at a mean 2.78 Å and 3 Sc at a mean 2.92 Å"}, "guest_to_neighbours_A": {"Al": [2.62, 2.63, 2.77, 2.77], "Sc": [2.76, 2.76, 2.82]}, "largest_move_of_the_host_A": 0.16, "guest_Bader_charge_e": -2.0, "change_in_work_function_eV": -0.1, "segregation_energy_eV": -1.68}, "change_in_work_of_separation_eV_per_guest": {"r²SCAN": -0.99, "PBEsol": -0.86, "RPBE": -0.88}, "at_this_coverage": {"r²SCAN": {"J_m2": -0.14, "percent_of_the_clean_work": -5.6}}, "agreement": "The methods agree on the sign. In r²SCAN, PBEsol and RPBE it lowers the work of separation of the boundary. They span 0.13 eV, or 13% of the largest."}, "with_the_guest_left_where_that_cut_finds_it": "the same form"}, "structure": {"about": "The lowest form at the boundary, relaxed in r²SCAN, in Å, from the guest outwards. The boundary is normal to z.", "cell": [[11.559, 0.0, 0.0], [-2.89, 9.584, 0.0], [0.0, 0.0, 27.679]], "atoms": "P 0.00 0.00 0.00; Sc -2.69 -0.12 0.13; Sc 2.69 -0.11 0.13; Sc 0.00 -2.59 -0.97; Al 1.44 2.14 -1.04; Al -1.44 2.15 -1.04; Sc 0.00 2.35 1.51; Al 1.45 -0.54 -2.34; Al -1.45 -0.54 -2.35; Al 0.00 -0.20 2.83; Al -1.46 -2.37 1.64; Al 1.46 -2.38 1.64; Al 0.00 1.64 -3.49; Al 2.88 -2.75 -0.97; Al -2.88 -2.76 -0.97; Al -2.88 2.55 1.58; Al 2.88 2.55 1.58; Sc 2.91 -0.16 3.07; Sc -2.92 -0.15 3.07; Sc 2.90 1.63 -3.46; Sc -2.90 1.63 -3.46; Al -1.42 2.04 4.12; Al 1.43 2.04 4.12; Sc 0.00 4.26 -2.26; Sc 0.00 -0.99 -4.73; Al -4.33 2.07 -0.94; Al 4.33 2.07 -0.94; Al -4.33 -0.55 -2.23; Al 4.33 -0.55 -2.23; Al 1.44 -3.16 -3.47; Al -1.44 -3.17 -3.47; Al 1.44 4.71 0.24; Al -1.45 4.71 0.23; Sc 0.00 -2.75 4.20; Al -4.37 -2.29 1.58; Al 4.37 -2.30 1.58; Al 2.90 4.25 -2.23; Al -2.90 4.28 -2.22; Al 2.89 -0.98 -4.73; Al -2.89 -0.99 -4.73; Al -1.43 -0.59 5.42; Al 1.43 -0.59 5.43; Al -1.44 4.65 2.93; Al 1.46 4.66 2.94; Al -2.89 -2.80 4.15; Al 2.89 -2.81 4.15; Al 5.78 -0.14 0.25; Al -1.45 3.80 -4.72; Al 1.45 3.80 -4.72; Al -1.45 1.19 -5.96; Al 1.45 1.19 -5.96; Al 4.34 2.07 4.14; Al -4.34 2.07 4.14; Al -4.32 4.70 0.23; Al -4.32 -3.17 -3.47; Al 4.33 -3.16 -3.48; Al 4.33 4.71 0.24; Sc 5.78 -2.71 -1.03; Sc -5.78 2.44 1.60; Al 5.78 -0.14 3.01; Al 0.00 1.59 6.64; Sc 0.00 4.19 5.42; Al -5.78 1.62 -3.44; Al 0.00 -3.61 -5.94; Al 4.33 -0.59 5.45; Al -4.34 -0.59 5.45; Al 4.32 4.68 2.94; Al -4.32 4.68 2.94; Sc -2.88 1.59 6.62; Sc 2.89 1.59 6.62; Al -2.88 4.20 5.39; Al 2.89 4.20 5.40; Al -4.34 3.80 -4.71; Al 4.34 3.80 -4.71; Al -4.33 1.19 -5.95; Al 4.34 1.19 -5.95; Al 1.44 -1.43 -7.19; Al -1.44 -1.43 -7.19; Sc -5.78 4.23 -2.24; Sc 5.78 -0.99 -4.70; Al -1.45 -3.20 6.65; Al 1.45 -3.21 6.65; Sc 2.89 -3.61 -5.95; Sc -2.89 -3.61 -5.95; Sc 5.78 -2.74 4.21; Al 0.00 3.36 -7.20; Sc 0.00 -1.02 7.89; Sc 0.00 0.74 -8.42; Sc -2.89 3.36 -7.21; Sc 2.89 3.36 -7.21; Al -2.89 -1.02 7.90; Al 2.89 -1.02 7.90; Al -4.34 -1.43 -7.18; Al 4.34 -1.43 -7.18; Al -4.33 -3.21 6.66; Al 4.33 -3.21 6.66; Al -1.45 3.76 7.89; Al 1.45 3.76 7.89; Al -5.78 1.59 6.64; Al -2.89 0.74 -8.44; Al 2.89 0.74 -8.44; Sc -5.78 4.20 5.42; Al 5.78 -3.61 -5.94; Al -1.45 1.16 9.12; Al 1.45 1.16 9.12; Al 1.45 -4.05 -8.40; Al -1.45 -4.05 -8.40; Al -4.33 3.76 7.89; Al 4.33 3.76 7.89; Al 0.00 -3.64 9.11; Al -5.78 3.36 -7.20; Sc 5.78 -1.03 7.89; Al 0.00 -1.85 -9.69; Al -4.33 1.16 9.12; Al 4.33 1.16 9.12; Al -1.44 2.88 -9.70; Al 1.44 2.88 -9.70; Sc -2.89 -3.63 9.12; Sc 2.89 -3.64 9.12; Sc -5.78 0.74 -8.42; Sc -2.89 -1.90 -9.64; Sc 2.89 -1.90 -9.64; Al 4.33 -4.05 -8.40; Al -4.33 -4.05 -8.40; Al 1.44 -1.45 10.36; Al -1.44 -1.45 10.36; Al 0.00 3.34 10.37; Al -1.45 0.26 -10.90; Al 1.46 0.26 -10.90; Al -4.34 2.88 -9.70; Al 4.34 2.88 -9.70; Sc -2.89 3.33 10.38; Sc 2.89 3.33 10.38; Al -4.34 -1.45 10.36; Al 4.34 -1.45 10.36; Al 5.78 -3.64 9.11; Al 5.78 -1.85 -9.69; Sc 0.00 0.72 11.59; Sc 0.00 -4.50 -10.78; Al -4.32 0.26 -10.90; Al 4.33 0.26 -10.90; Al 2.89 0.73 11.62; Al -2.89 0.73 11.62; Al -2.89 -4.50 -10.87; Al 2.89 -4.50 -10.87; Al -5.78 3.34 10.37; Al 1.45 -4.06 11.57; Al -1.45 -4.06 11.57; Sc 0.00 2.52 -12.25; Al -1.48 -2.34 -12.25; Al 1.48 -2.34 -12.25; Al -2.89 2.39 -12.25; Al 2.89 2.39 -12.25; Sc -5.78 0.72 11.59; Al 0.00 -1.85 12.87; Al -4.33 -4.06 11.57; Al 4.33 -4.06 11.57; Sc 5.78 -4.50 -10.78; Al -4.30 -2.34 -12.25; Al 4.30 -2.34 -12.25; Al -1.44 2.87 12.87; Al 1.44 2.87 12.87; Sc 2.89 -1.91 12.81; Sc -2.89 -1.91 12.81; Al -1.45 0.26 -13.61; Al 1.46 0.26 -13.61; Sc -5.78 2.52 -12.25; Al -4.34 2.87 12.87; Al 4.34 2.87 12.87; Al 5.78 -1.85 12.87; Al -4.32 0.26 -13.61; Al 4.33 0.26 -13.61; Sc 0.00 -4.50 -13.72; Al -2.89 -4.50 -13.64; Al 2.89 -4.50 -13.64; Sc 5.78 -4.50 -13.72"}, "run_times": ["relaxations with the learned potential PET-MAD, which propose the guest's sites, 3 runs (108 to 176 atoms): 104 to 242 s each on 16 vCPUs (AMD EPYC, Intel Xeon).", "r²SCAN relaxation, 16 runs (108 to 176 atoms): 29 to 993 s each on 8 vCPUs (AMD EPYC, Intel Xeon).", "r²SCAN single point, with a search for lower electronic states, in the DFT code, 2 runs (108 atoms): 216 to 226 s each on 8 vCPUs (AMD EPYC).", "PBEsol stresses of the perfect crystal, for its lattice, in the DFT code (4 atoms): 5 s on 16 vCPUs (AMD EPYC).", "PBEsol single point, with a search for lower electronic states, in the DFT code, 2 runs (108 atoms): 72 to 84 s each on 8 vCPUs (AMD EPYC).", "RPBE stresses of the perfect crystal, for its lattice, in the DFT code (4 atoms): 5 s on 16 vCPUs (AMD EPYC).", "RPBE single point, with a search for lower electronic states, in the DFT code, 2 runs (108 atoms): 68 to 97 s each on 8 vCPUs (AMD EPYC).", "r²SCAN single point, with a search for lower electronic states, in the DFT code, 9 runs (176 atoms): 621 to 1,967 s each on 16 vCPUs (AMD EPYC, Intel Xeon).", "PBEsol single point, with a search for lower electronic states, in the DFT code, 2 runs (176 atoms): 217 to 321 s each on 16 vCPUs (AMD EPYC, Intel Xeon).", "PBEsol single point, with a search for lower electronic states, in the DFT code, 2 runs (176 atoms): 17 to 23 s each on one H200.", "RPBE single point, with a search for lower electronic states, in the DFT code, 2 runs (176 atoms): 231 to 334 s each on 16 vCPUs (Intel Xeon).", "RPBE single point, with a search for lower electronic states, in the DFT code, 2 runs (176 atoms): 30 s each on one H200.", "r²SCAN single point, with a search for lower electronic states, in the DFT code (176 atoms): 45 s on one H200."]}